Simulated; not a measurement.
{"formula": "Ag2Cu2F5", "space_group": "Imma", "property": "magnetic ground state among collinear orders", "method": {"name": "r²SCAN+U (U = 3 eV on Cu)", "program": "dft", "known_error": "It can choose the wrong order, or give one to a crystal that really has none, and on three antiferromagnets of divalent Cu in our tests, r²SCAN with a U made the strongest coupling 1.3 to 1.9 times the measured one. Its competing phases and elements may have used any of our builds. Put on one zero, their energies agreed within 0.13 meV per atom in nine of ten, but about one magnetic run in fifty ended in another state."}, "notes": ["The moments are spins alone, and a site's is that within a sphere whose radius is about 0.4 of its atom's shortest bond.", "A label such as Cu1 counts that element's sites, in the structure's order.", "In our tests on five chlorides and bromides, the gap in r²SCAN with a U was up to 1.5 eV too narrow. We have tested no fluoride, whose gap may be several eV too narrow.", "Where Cu is beyond divalent, the gap and the moments can be false: r²SCAN with a U gave both to LaCuO₃, whose films are paramagnetic metals (Wang et al., arXiv:2504.07369, 2025)."], "caution": "Some of these results are doubtful; see the notes after them.", "values": {"magnetic_order": "antiferromagnetic", "kind_of_order_is_decided_in_this_method": true, "net_moment_μB_per_formula_unit": 0.0, "site_moments_μB": {"Cu1": [0.8, -0.8]}, "list_of_orders": [{"order": "spins opposed in all of the Cu1–Cu1 pairs at 3.78 Å and none at 8.03 Å", "energy_meV_per_magnetic_atom": -36}, {"order": "the ground state's order (spins opposed in all of the Cu1–Cu1 pairs at 3.78 Å and all at 8.03 Å)", "energy_meV_per_magnetic_atom": -36}, {"order": "spins opposed in half of the Cu1–Cu1 pairs at 3.78 Å and none at 8.03 Å", "energy_meV_per_magnetic_atom": -19.4}, {"order": "spins opposed in half of the Cu1–Cu1 pairs at 3.78 Å and half at 8.03 Å", "energy_meV_per_magnetic_atom": -18.4}, {"order": "parallel spins", "energy_meV_per_magnetic_atom": 0}]}, "structure": {"cell": {"a": 5.339, "b": 16.091, "c": 5.344}, "sites": [["Ag", "8h", 0, 0.1493, 0.4664], ["Cu", "4a", 0, 0, 0], ["Cu", "4e", 0, 0.25, 0.899], ["F", "4c", 0.25, 0.25, 0.25], ["F", "8g", 0.25, 0.0282, 0.25], ["F", "8h", 0, 0.1311, 0.9046]], "relaxed_in": "r²SCAN+U (U = 3 eV on Cu)", "starting_structure": "a calculated one from the Alexandria database"}, "ground_state": {"method": "r²SCAN+U", "program": "dft", "energy_above_hull_meV_per_atom": 122}, "notes_on_the_results": {"notes": ["By their coarse meshes of k-points, the list's energies can be several meV off.", "The crystal's relaxation began in space group Cm with 18 atoms in the primitive cell, and ended within 0.03 Å of the higher symmetry of space group Imma.", "Spins are opposed in all of the Cu1–Cu1 pairs at 3.78 Å and in none at 5.34 Å. The spins form alternating (011) layers, 2.5 Å apart. The pairs that F bridges at over 140° are Cu–F–Cu at 3.78 Å (153°), all opposed.", "No state is clearly lower than this one, of those found from 14 collinear starts. The list's distances and energies, per magnetic atom, are from rougher runs with fewer k-points, on the structure relaxed from parallel spins. With the two compared states relaxed and with the full k-points, this state lies 38 meV per magnetic atom below parallel spins. The list leaves out further states, from +0.2 up. In the list, the state at 0 is a metal. The atoms that count as magnetic here are half of the Cu.", "The electrons with a U may settle in several states, and this is the lowest that a search found in this cell."]}}